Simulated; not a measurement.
{"formula": "CuInTeS", "space_group": "I2_12_12_1", "property": "Seebeck coefficient against doping and temperature", "of": {"carriers": "electrons"}, "method": {"name": "Boltzmann equation at a constant relaxation time, on r²SCAN's bands with spin–orbit coupling and without rVV10", "program": "The DFT code and BoltzTraP2 26.3.1", "known_error": "In our tests on six undoped semimetals at 300 K, it had the wrong sign in four, and missed the measured coefficients by 9 to 177 μV/K. In later tests with the DFT code on ScAs and WSi₂, whose bands overlap by over 1 eV, it had the right signs, and missed their small coefficients by up to 7 μV/K. In our tests on 18 doped crystals with gaps under 1 eV in r²SCAN, it missed 76 measured coefficients by 24 μV/K in the median, and nine in ten by under 100."}, "notes": ["BoltzTraP2 interpolated the bands from 173 k-points that symmetry leaves distinct, and misses further points near the edges by about 2 meV.", "The undoped values hang on the gap, and the coefficient above all on the assumption that electrons and holes have the same relaxation time. At 300 K they hold only for a perfect crystal, since a real one's defects can outnumber so few carriers.", "Each mass is that of one parabolic band with as many electrons and the same conductivity or Seebeck coefficient. Those are of the electrons alone, and count the undoped crystal's own among them.", "The values without an axis are for grains of all orientations side by side.", "While one sign of carrier conducts, the coefficient depends on how the relaxation time changes with energy, and not on its length. The second set of values has scattering in proportion to the density of states, which in doped crystals missed measurements by more, nearly always falling short, and sometimes had the wrong sign.", "Doping only moves the Fermi level in the static crystal's bands, which is crude at 10²¹ per cm³. Phonon drag and polarons are left out, and whether the crystal can be so doped or so heated isn't calculated.", "The remaining notes are on the crystal's structure and ground state.", "The ground state's two gaps alone don't show whether spin–orbit coupling has inverted the bands.", "r²SCAN+rVV10 puts Cu's and Ag's filled d levels too high, so such a compound's gap is typically 0.6 to 1.1 eV too narrow, and can close."], "caution": "Some of these results are doubtful; see the notes after them.", "structure": {"cell": {"a": 5.834, "b": 5.889, "c": 11.711}, "sites": [["Cu", "4c", 0, 0.25, 0.1512], ["In", "4c", 0, 0.25, 0.6344], ["Te", "4b", 0.25, 0.4557, 0], ["S", "4a", 0.2295, 0, 0.25]], "relaxed_in": "r²SCAN+rVV10", "starting_structure": "a calculated one, made by putting other elements into a structure from the Materials Project or the Crystallography Open Database and relaxing it with the learned potential PET-OMat"}, "values": {"net_doping_per_cm3": [1e+18, 1e+19, 1e+20, 1e+21], "seebeck_coefficient_microvolt_per_K": {"300 K": [-150, -58, -30, null], "600 K": [-143, -114, -67, null], "900 K": [-100, -131, -104, null]}, "seebeck_coefficient_with_scattering_by_density_of_states_microvolt_per_K": {"300 K": [-79, -7, 15, null], "600 K": [-106, -30, 19, null], "900 K": [-81, -52, 15, null]}, "seebeck_coefficient_by_axis_microvolt_per_K": {"a": {"300 K": [-147, -56, -31, null], "600 K": [-138, -110, -69, null], "900 K": [-93, -127, -107, null]}, "b": {"300 K": [-150, -59, -31, null], "600 K": [-142, -114, -69, null], "900 K": [-98, -131, -107, null]}, "c": {"300 K": [-153, -60, -29, null], "600 K": [-149, -116, -64, null], "900 K": [-111, -135, -98, null]}}, "conductivity_over_relaxation_time_1e18_per_ohm_m_s": {"300 K": [0.35, 2.1, 10, null], "600 K": [0.58, 1.9, 9.9, null], "900 K": [1.5, 2.1, 9.4, null]}, "conductivity_over_relaxation_time_by_axis_1e18_per_ohm_m_s": {"a": {"300 K": [0.36, 2.1, 9.6, null], "600 K": [0.6, 1.9, 9.5, null], "900 K": [1.5, 2.1, 9.2, null]}, "b": {"300 K": [0.35, 2.2, 10, null], "600 K": [0.6, 2.0, 10, null], "900 K": [1.5, 2.2, 9.9, null]}, "c": {"300 K": [0.33, 2.1, 10, null], "600 K": [0.56, 1.9, 9.8, null], "900 K": [1.4, 2.1, 9.2, null]}}, "undoped_seebeck_coefficient_microvolt_per_K": {"300 K": -218, "600 K": -123, "900 K": -93}, "undoped_seebeck_coefficient_with_scattering_by_density_of_states_microvolt_per_K": {"300 K": -246, "600 K": -123, "900 K": -85}, "undoped_seebeck_coefficient_by_axis_microvolt_per_K": {"a": {"300 K": -201, "600 K": -117, "900 K": -85}, "b": {"300 K": -223, "600 K": -122, "900 K": -90}, "c": {"300 K": -231, "600 K": -131, "900 K": -104}}, "undoped_conductivity_over_relaxation_time_1e18_per_ohm_m_s": {"300 K": 0.041, "600 K": 0.48, "900 K": 1.4}, "undoped_conductivity_over_relaxation_time_by_axis_1e18_per_ohm_m_s": {"a": {"300 K": 0.045, "600 K": 0.5, "900 K": 1.4}, "b": {"300 K": 0.041, "600 K": 0.49, "900 K": 1.5}, "c": {"300 K": 0.037, "600 K": 0.46, "900 K": 1.4}}, "undoped_carriers_of_each_sign_per_cm3": {"300 K": 9.1e+16, "600 K": 1.7e+18, "900 K": 6.9e+18}, "fermi_level_above_the_conduction_band_bottom_eV": {"300 K": [0.05, 0.19, 0.5, null], "600 K": [0.04, 0.17, 0.47, null], "900 K": [0.09, 0.15, 0.44, null]}, "conductivity_mass_in_electron_masses": {"300 K": [0.081, 0.13, 0.28, null], "600 K": [0.11, 0.15, 0.29, null], "900 K": [0.16, 0.18, 0.3, null]}, "seebeck_mass_in_electron_masses": {"300 K": [0.062, 0.092, 0.22, null], "600 K": [0.08, 0.1, 0.25, null], "900 K": [0.11, 0.12, 0.27, null]}, "highest_power_factor_over_relaxation_time_1e10_W_per_m_K2_s": {"300 K": 0.92, "600 K": 5.1, "900 K": 13}, "doping_at_that_power_factor_per_cm3": {"300 K": 1e+20, "600 K": 1e+20, "900 K": 1e+20}, "seebeck_coefficient_at_that_power_factor_microvolt_per_K": {"300 K": -30, "600 K": -68, "900 K": -101}, "with_a_coefficient_of_at_least_100_microvolt_per_K": {"highest_power_factor_over_relaxation_time_1e10_W_per_m_K2_s": {"300 K": 0.8, "600 K": 2.6}, "doping_at_that_power_factor_per_cm3": {"300 K": 2e+18, "600 K": 1e+19}, "seebeck_coefficient_at_that_power_factor_microvolt_per_K": {"300 K": -125, "600 K": -100}}, "gap_of_these_bands_eV": 0.15}, "ground_state": {"method": "r²SCAN+rVV10", "program": "dft", "energy_above_hull_meV_per_atom": 47, "magnetic_order": "none"}, "notes_on_the_results": {"notes": ["The undoped crystal's own electrons and holes change the coefficient by 10 μV/K or more up to 10¹⁸ per cm³ at 600 K and up to 10¹⁹ at 900 K, and the second set's often at heavier doping and lower temperature too. Those values hang on the gap, and on giving electrons and holes the same relaxation time. r²SCAN usually makes a gap too narrow. HSE06 gives these bands a gap of 0.71 eV.", "The bands have a gap of 0.15 eV, against a gap of 0.24 eV without spin–orbit coupling. A narrow gap or an overlap can change much with the method, and these results with it.", "Within 0.3 eV of their bottom, the conduction bands have minima at Γ (one valley).", "A null Seebeck coefficient at one doping is where the Fermi level would lie over 0.5 eV beyond the gap, which wasn't calculated.", "The highest power factor is sought among the dopings of 10¹⁷ to 10²¹ per cm³ that give the coefficient the carriers' own sign, and leave the Fermi level within 0.5 eV of the gap. At 300, 600 and 900 K it is still rising at one of those limits. At 300 and 600 K its coefficient is under 100 μV/K in size, so the carriers' own conduction of heat would leave a poor thermoelectric."]}, "run_times": {"this_property": ["r²SCAN single point, 2 runs (8 atoms): 9 s (48 k-points) and 22 s (200 k-points) on 4 vCPUs (Intel Xeon).", "r²SCAN single point with band energies, 2 runs (8 atoms, 128 k-points): 9 s (bands at 4 k-points) and 43 s (bands at 115 k-points) on 4 vCPUs (Intel Xeon).", "r²SCAN+SOC single point with band energies, 4 runs (8 atoms, 96 k-points): from 12 s (bands at 17 k-points) to 24 s (bands at 94 k-points) on 16 vCPUs (AMD EPYC), summing to 77 s.", "BoltzTraP2, band interpolation and Boltzmann transport (8 atoms, 10 bands, 173 irreducible k-points): 11 s on 4 vCPUs (Intel Xeon).", "BoltzTraP2, band interpolation and search for valleys (8 atoms, 10 bands, 173 irreducible k-points): 11 s on 4 vCPUs (Intel Xeon).", "Together these used 28 vCPU-minutes."]}}